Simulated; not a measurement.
{"formula": "KTl2F3", "space_group": "Immm", "property": "Bader charges", "method": {"name": "r²SCAN, with Bader's analysis of the density", "program": "our DFT code", "known_error": "In our tests on over 100 crystals, our DFT code's and VASP's mean charges of an element differed by 0.01 e in the median, and by about 0.3 e at most, in perchlorates, where our DFT code's match a calculation with all the electrons."}, "notes": ["A Bader charge is not an oxidation state: in a salt it's usually smaller, and in an alloy it also counts how the atoms share the space.", "Our own script averages the atoms' charges, and gives any maximum of the density on a bond between two like atoms of a non-metal or metalloid to those atoms.", "The values leave out spin–orbit coupling.", "The remaining notes are on the crystal's structure and ground state.", "Without spin–orbit coupling, the gap in r²SCAN of a halide of Tl or Pb is typically about 10% too narrow.", "With spin–orbit coupling a gap in r²SCAN is usually too narrow, so it needn't be nearer the real one than the gap without."], "values": {"mean_charges_e": {"K": 0.88, "Tl": 0.82, "F": -0.84}, "mean_basin_volumes_Å3": {"K": 19.0, "Tl": 28.4, "F": 15.9}}, "structure": {"cell": {"a": 3.854, "b": 5.455, "c": 11.765}, "sites": [["K", "2a", 0, 0, 0], ["Tl", "4i", 0, 0, 0.3324], ["F", "2d", 0.5, 0, 0.5], ["F", "4j", 0.5, 0, 0.1536]], "relaxed_in": "r²SCAN", "starting_structure": "a calculated one from the Alexandria database"}, "ground_state": {"method": "r²SCAN", "program": "our DFT code", "energy_above_hull_meV_per_atom": 37, "magnetic_order": "none"}, "run_times": {"this_property": ["Our DFT code, r²SCAN single point with Bader charges (6 atoms, 320 k-points): 10 s on 4 vCPUs (Intel Xeon)."]}}